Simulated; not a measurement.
{"material": "amorphous Nb₂O₅", "defect": "Ge in place of Nb", "method": "These results are calculated by density functional theory, in the hybrid HSE06 unless a key names another functional. The film is modelled by 6 periodic cells, with no surface, which were chosen from 8 for a low energy and a wide gap. First the learned potential PET-MAD-S 1.6 quenched them from the melt at about 60 K/ps, with springs to keep hot anions from pairing. r²SCAN then aged each by keeping whichever of over 100 local disturbances lowered it, and r²SCAN+rVV10 relaxed it to zero stress. Plain r²SCAN then relaxed its atoms once more. Each site is a random Nb atom of a cell. The film only relaxes about the defect, and isn't melted or annealed with it, so an impurity that was there during growth may be bonded otherwise. Our plane-wave PAW DFT code relaxed each charge at fixed volume and spin, first in r²SCAN (500 eV) from distorted starts and from the neighbouring charges' structures, and then in HSE06 (450 eV) from the best of those, at Γ. Spin–orbit coupling and zero-point motion are left out. Charged cells have Kumagai and Oba's correction, and vertical levels that of Gake et al., both in our own code, with the film's dielectric constants from perturbation theory in r²SCAN, at Γ in one to three of its cells.", "known_error": "In our tests, mostly on vacancies, H and main-group guests in oxides and nitrides, a site's thermodynamic level in HSE06 moved by 0.05 eV in VASP at the same structures (root mean square), by 0.2 in a cell four times as large, and by 0.2 with 60% more starts, which moved a mean of six sites by 0.1. Most hardly moved, and a few by 1 eV or more. Those starts moved HSE06's vertical levels by 0.4 eV, and formation energies in both HSE06 and r²SCAN by 0.2, apart from two sites in Si₃N₄. Where we compared them, HSE06's gaps of such cells lay from about 1.5 eV under measured ones (SiO₂ and AlN) to about 1 over (Nb₂O₅), so whether a level near an edge is in a real film's gap isn't settled.", "check_against_measurements": "In HSE06, eleven vertical levels in amorphous oxides were 0.9 eV from measured absorption, photoemission and detrapping energies (root mean square), which misses our bar of 0.6, though an absorption also has the attraction that these leave out. The error in a change was 1.2 eV, against 2.1 for predicting none. HSE06's thermodynamic levels in two silicate glasses failed against redox potentials in melts: under 80% of pairs were in order, and changes were worse than predicting none. A melt compensates each charge and these cells don't, and the errors follow the defect's charge, by about 1 eV for each unit.", "warnings": ["Some of these results are doubtful; see the notes after them."], "definitions": "A level is the Fermi level at which two relaxed charges are equal in energy, whatever barrier lies between them. A vertical level keeps the atoms of its first charge, and has no attraction between electron and hole. Each method's edges are its own highest filled and lowest empty levels of the same cell with nothing added. They can be tail states, and they and the film's own traps can lie on the miscoordinated atoms that a fast quench leaves. U is the level at which a charge gains an electron less that at which it loses one. It is given only at sites where every carrier is on or beside the defect, and the spin on the Ge changes in both steps with no bond between anions made or broken, so its mean needn't be the difference of the mean levels. A carrier counts as spread if under about half of it lies in a sphere of 15 atoms' volume. So small a cell can't hold a shallow, hydrogen-like state. A state with no unpaired electron is spin-restricted. Each method has its own state of each charge, which is the lowest that it found, except that one with a spread carrier has to be 0.7 eV lower to count, and one with a carrier trapped elsewhere 0.5 eV. Charges that weren't tried can be lower, as the film itself can trap further carriers. A bond is any contact within 0.45 Å of the covalent radii's sum that no third atom bridges at over 80°. Formation energies have the Fermi level at the method's own valence edge, and exchange atoms with Ge and bcc Nb. They leave out what the glass itself gained, where undoing the defect shows a gain. If the Ge held all the change, its formal valence would be the charge plus 5. An atom's spin or share is that in its Voronoi cell.", "charges_tried": ["0", "−1", "−2", "−3"], "site": "1 of 6", "place_angstrom": [4.84, 9.69, 11.32], "bonds_of_the_Nb_that_was_there_in_r2scan": "O at 1.82, O at 1.88, O at 1.90, O at 1.96, O at 2.33, O at 2.38, O at 2.40 Å", "the_host_cells_atoms_by_number_of_bonds_in_r2scan": {"Nb": {"5": 5, "6": 20, "7": 5}, "O": {"2": 46, "3": 28, "4": 1}}, "structure_before_relaxing_made_from_the_r2scan_host": {"lattice_angstrom": [[11.512, -0.015, 0.574], [-0.01, 10.748, 0.64], [0.573, 0.649, 11.351]], "positions_angstrom": {"Nb1": [6.66, 9.51, 2.52], "Nb2": [5.42, 9.87, 7.7], "Nb3": [1.35, 2.4, 8.86], "Nb4": [9.35, 10.82, 0.12], "Nb5": [4.85, 7.41, 5.69], "Nb6": [8.28, 1.23, 5.79], "Nb7": [1.37, 9.52, 9.82], "Nb8": [2.93, 7.28, 12.13], "Nb9": [1.31, 6.14, 6.34], "Nb10": [6.07, 6.37, 10.17], "Nb11": [9.18, 4.32, 4.48], "Nb12": [0.21, 3.39, 5.44], "Nb13": [8.45, 7.42, 4.72], "Nb14": [11.64, 7.8, 3.93], "Nb15": [4.45, 2.54, 7.27], "Nb16": [7.38, 2.85, 9.11], "Nb17": [4.88, 6.33, 2.7], "Nb18": [8.22, 8.67, 9.58], "Nb19": [0.41, 5.66, 10.1], "Nb20": [8.89, 1.68, 2.22], "Nb21": [4.58, 11.41, 5.07], "Nb22": [0.83, 11.32, 3.8], "Nb23": [3.16, 1.67, 0.41], "Nb24": [9.33, 5.88, 8.01], "Nb25": [3.36, 6.82, 8.75], "Nb26": [10.09, 7.29, 0.98], "Nb27": [10.92, 9.35, 7.28], "Nb28": [5.66, 3.29, 1.01], "Nb29": [5.6, 3.68, 4.57], "O30": [0.55, 2.57, 7.08], "O31": [9.12, 7.92, 11.44], "O32": [4.17, 7.73, 4.01], "O33": [11.04, 6.0, 12.29], "O34": [8.21, 5.82, 3.73], "O35": [5.47, 10.42, 3.51], "O36": [7.19, 9.56, 8.24], "O37": [9.99, 12.15, 1.37], "O38": [10.49, 0.82, -1.7], "O39": [3.96, 7.71, 1.37], "O40": [9.75, 2.8, 5.75], "O41": [4.13, 2.53, 5.24], "O42": [11.93, 7.79, 10.79], "O43": [4.77, 5.55, 8.98], "O44": [2.79, 2.76, 10.28], "O45": [1.93, 0.61, 9.08], "O46": [2.37, 6.08, 10.71], "O47": [7.7, 6.59, 9.14], "O48": [9.35, 10.58, 6.9], "O49": [2.84, 3.19, 7.82], "O50": [5.41, 2.15, 3.33], "O51": [1.75, 4.51, 5.46], "O52": [2.94, 11.13, 4.53], "O53": [3.98, 11.17, 11.95], "O54": [4.82, 10.13, 9.47], "O55": [0.87, 9.41, 3.04], "O56": [3.27, 6.6, 6.67], "O57": [9.48, 3.37, 2.92], "O58": [10.19, 8.12, 5.31], "O59": [9.85, 7.58, 2.89], "O60": [4.17, 11.39, 7.31], "O61": [8.54, 4.27, 8.42], "O62": [0.89, 2.18, 4.26], "O63": [4.3, 7.54, 10.4], "O64": [8.35, 1.92, 10.3], "O65": [7.4, 3.32, 4.95], "O66": [10.93, 4.8, 4.67], "O67": [11.14, 9.9, 11.85], "O68": [8.16, 10.55, 1.92], "O69": [0.44, 10.28, 5.51], "O70": [10.45, 5.92, 9.6], "O71": [6.74, 7.34, 5.71], "O72": [7.89, 1.93, 7.56], "O73": [4.99, 5.6, 4.65], "O74": [9.43, 8.01, 8.16], "O75": [6.58, 8.27, 10.51], "O76": [-0.81, 0.88, 2.57], "O77": [0.7, 6.99, 1.65], "O78": [1.66, 5.92, 8.36], "O79": [6.46, 0.56, 5.78], "O80": [6.72, 4.38, 10.44], "O81": [8.93, 10.21, 10.26], "O82": [5.55, 2.26, 8.82], "O83": [5.95, 6.1, 12.02], "O84": [4.77, 9.42, 5.85], "O85": [6.32, 7.53, 2.49], "O86": [0.52, 3.81, 9.87], "O87": [3.72, 3.36, 1.14], "O88": [3.06, 5.69, 2.24], "O89": [11.55, 9.89, 8.91], "O90": [4.96, 7.95, 7.81], "O91": [5.75, 4.5, 2.75], "O92": [1.84, 1.26, 1.68], "O93": [11.93, 7.75, 7.34], "O94": [2.58, 9.11, 11.28], "O95": [8.25, 1.01, 3.88], "O96": [8.87, 5.9, 6.17], "O97": [5.19, 1.59, 0.39], "O98": [5.5, 3.93, 6.63], "O99": [2.48, 8.59, 8.67], "O100": [11.13, 5.18, 7.26], "O101": [6.44, 10.24, 12.13], "O102": [7.82, 9.0, 4.05], "O103": [1.27, 6.96, 4.52], "O104": [7.43, 2.61, 1.48], "Ge105": [4.84, 9.69, 11.32]}}, "gap_in_hse06_ev": 4.23, "gap_in_r2scan_ev": 3.12, "levels": [{"charges": "0/−1", "above_valence_edge_in_hse06_ev": 1.08, "below_conduction_edge_in_hse06_ev": 3.15, "above_valence_edge_in_r2scan_ev": 0.36, "notes_on_hse06": ["Here the spin changes on the atoms beside the Ge, and hardly on the Ge itself."]}, {"charges": "−1/−2", "above_valence_edge_in_hse06_ev": 3.77, "below_conduction_edge_in_hse06_ev": 0.46, "above_valence_edge_in_r2scan_ev": 3.09, "notes_on_hse06": ["Here a carrier lies mainly on the film's atoms beyond the defect's first neighbours at charge −2, in a trap that the film has anyway or that the defect made."]}, {"charges": "−2/−3", "above_valence_edge_in_hse06_ev": 4.0, "below_conduction_edge_in_hse06_ev": 0.23, "above_valence_edge_in_r2scan_ev": 3.13, "notes_on_hse06": ["Here a carrier lies mainly on the film's atoms beyond the defect's first neighbours at charge −2 and −3, in a trap that the film has anyway or that the defect made."]}], "vertical_levels": [{"from_charge": "0", "to_charge": "−1", "above_valence_edge_in_hse06_ev": 3.03, "below_conduction_edge_in_hse06_ev": 1.2}], "states_in_hse06": [{"charge": "0", "unpaired_electrons": 1, "carriers": "on or beside the defect", "lowest_of_the_charges_tried_at_fermi_levels": "below 1.08 eV", "formation_energy_in_r2scan_ev": 6.32, "bonds_of_the_added_Ge": "O at 1.74, O at 1.77, O at 1.79, O at 1.95, O at 1.95 Å", "atoms_with_most_spin": [{"atom": "O53", "spin": 0.89, "from_the_added_atom_angstrom": 2.0, "bonds": "Ge at 1.95, Nb at 2.10 Å"}], "other_minima": [{"uncorrected_energy_over_this_in_hse06_ev": -0.38, "unpaired_electrons": 1, "carriers": "some trapped elsewhere in the film"}, {"uncorrected_energy_over_this_in_hse06_ev": 0.18, "unpaired_electrons": 1}], "unpaired_electrons_tried_in_either_method": [1], "starts": {"HSE06": 4, "r²SCAN": 10}, "largest_force_ev_per_angstrom": 0.042, "relaxed_positions_of_atoms_that_moved_over_0.15_angstrom": {"Nb7": [1.49, 9.49, 9.59], "Nb8": [2.97, 7.51, 11.98], "O39": [4.04, 7.86, 1.15], "O42": [11.89, 7.95, 10.77], "O44": [2.67, 2.48, 10.34], "O45": [1.93, 0.57, 8.82], "O46": [2.35, 6.24, 10.62], "O53": [4.26, 11.08, 11.93], "O54": [4.91, 10.02, 9.61], "O59": [9.89, 7.44, 2.92], "O60": [4.27, 11.38, 7.43], "O67": [10.87, 9.93, 12.11], "O68": [8.12, 10.72, 2.0], "O87": [3.65, 3.4, 0.88], "O88": [3.1, 5.91, 2.12], "O91": [5.53, 4.43, 2.71], "O92": [1.97, 1.2, 1.76], "O94": [2.49, 9.22, 11.19], "O97": [5.15, 1.55, 0.56], "O99": [2.6, 8.57, 8.53], "O101": [6.65, 10.36, 12.13], "O102": [7.93, 8.98, 3.95], "Ge105": [5.34, 9.59, 11.28]}}, {"charge": "−1", "unpaired_electrons": 0, "lowest_of_the_charges_tried_at_fermi_levels": "above 1.08 eV and below 3.77 eV", "formation_energy_in_r2scan_ev": 6.67, "correction_included_in_hse06_ev": 0.14, "bonds_of_the_added_Ge": "O at 1.75, O at 1.75, O at 1.75, O at 1.77 Å", "unpaired_electrons_tried_in_either_method": [0], "starts": {"HSE06": 2, "r²SCAN": 9}, "largest_force_ev_per_angstrom": 0.04, "relaxed_positions_of_atoms_that_moved_over_0.15_angstrom": {"Nb2": [5.36, 9.97, 7.85], "Nb5": [4.89, 7.53, 5.55], "Nb10": [6.09, 6.23, 10.12], "Nb17": [5.0, 6.37, 2.54], "Nb21": [4.7, 11.39, 4.94], "Nb25": [3.54, 6.91, 8.53], "Nb28": [5.52, 3.27, 1.12], "O32": [4.45, 7.93, 3.83], "O35": [5.58, 10.55, 3.41], "O39": [4.03, 7.77, 1.1], "O41": [4.33, 2.39, 5.26], "O43": [4.98, 5.62, 8.7], "O46": [2.11, 5.85, 11.17], "O50": [5.3, 2.32, 3.18], "O54": [4.88, 9.96, 9.7], "O56": [3.29, 6.73, 6.44], "O60": [4.2, 11.46, 7.67], "O63": [4.09, 7.14, 10.33], "O70": [10.57, 5.99, 9.51], "O73": [4.96, 5.69, 4.49], "O75": [6.56, 8.09, 10.48], "O78": [1.86, 5.98, 8.37], "O82": [5.61, 2.46, 8.77], "O83": [5.84, 6.0, 12.01], "O85": [6.44, 7.51, 2.28], "O88": [3.11, 5.91, 2.26], "O91": [5.91, 4.59, 2.71], "O98": [5.36, 4.09, 6.5], "Ge105": [4.95, 9.83, 11.44]}}, {"charge": "−2", "unpaired_electrons": 1, "carriers": "some trapped elsewhere in the film", "lowest_of_the_charges_tried_at_fermi_levels": "above 3.77 eV and below 4.00 eV", "formation_energy_in_r2scan_ev": 9.76, "correction_included_in_hse06_ev": 0.3, "bonds_of_the_added_Ge": "O at 1.72, O at 1.74, O at 1.75, O at 1.76 Å", "atoms_with_most_spin": [{"atom": "Nb25", "spin": 0.74, "from_the_added_atom_angstrom": 4.6, "bonds": "O at 1.95, O at 1.99, O at 1.99, O at 2.10, O at 2.19, O at 2.21, O at 2.44 Å"}], "other_minima": [{"uncorrected_energy_over_this_in_hse06_ev": 0.23, "unpaired_electrons": 1}], "unpaired_electrons_tried_in_either_method": [1], "starts": {"HSE06": 2, "r²SCAN": 11}, "largest_force_ev_per_angstrom": 0.045, "relaxed_positions_of_atoms_that_moved_over_0.15_angstrom": {"Nb2": [5.07, 9.59, 8.15], "Nb7": [1.53, 9.44, 9.62], "Nb21": [4.62, 11.31, 5.21], "Nb25": [3.41, 6.67, 8.74], "O35": [5.53, 10.39, 3.65], "O36": [6.89, 9.61, 8.32], "O39": [3.96, 7.83, 1.27], "O41": [4.14, 2.41, 5.34], "O43": [4.86, 5.35, 9.07], "O44": [2.63, 2.67, 10.42], "O46": [2.24, 6.03, 10.79], "O49": [2.89, 3.05, 7.93], "O52": [2.97, 11.02, 4.73], "O53": [3.84, 11.19, 12.26], "O54": [4.77, 10.02, 9.94], "O56": [3.23, 6.68, 6.54], "O60": [4.29, 11.29, 7.52], "O62": [0.87, 2.13, 4.44], "O63": [4.29, 7.25, 10.43], "O67": [10.99, 9.91, 11.91], "O74": [9.3, 8.07, 8.1], "O76": [-0.69, 0.98, 2.54], "O79": [6.49, 0.9, 5.64], "O84": [4.82, 9.35, 6.07], "O88": [3.15, 5.81, 2.19], "O90": [5.05, 7.68, 7.92], "O92": [1.96, 1.44, 1.94], "O94": [2.48, 9.04, 11.19], "O95": [8.41, 1.0, 3.88], "O99": [2.8, 8.76, 8.49], "Ge105": [4.87, 9.93, 11.69]}}, {"charge": "−3", "unpaired_electrons": 2, "carriers": "some trapped elsewhere in the film", "lowest_of_the_charges_tried_at_fermi_levels": "above 4.00 eV", "formation_energy_in_r2scan_ev": 12.89, "correction_included_in_hse06_ev": 0.49, "bonds_of_the_added_Ge": "O at 1.72, O at 1.74, O at 1.75, O at 1.76 Å", "atoms_with_most_spin": [{"atom": "Nb25", "spin": 0.75, "from_the_added_atom_angstrom": 4.7, "bonds": "O at 1.95, O at 1.99, O at 1.99, O at 2.10, O at 2.19, O at 2.20, O at 2.48 Å"}, {"atom": "Nb3", "spin": 0.48, "from_the_added_atom_angstrom": 5.2, "bonds": "O at 1.94, O at 1.95, O at 1.99, O at 2.00, O at 2.04, O at 2.06 Å"}, {"atom": "Nb19", "spin": 0.11, "from_the_added_atom_angstrom": 6.4, "bonds": "O at 1.83, O at 1.86, O at 1.90, O at 2.02, O at 2.15, O at 2.16 Å"}], "other_minima": [{"uncorrected_energy_over_this_in_hse06_ev": 0.65, "unpaired_electrons": 0, "carriers": "on or beside the defect"}], "unpaired_electrons_tried_in_either_method": [0, 2], "starts": {"HSE06": 2, "r²SCAN": 19}, "largest_force_ev_per_angstrom": 0.039, "relaxed_positions_of_atoms_that_moved_over_0.15_angstrom": {"Nb2": [4.98, 9.58, 8.18], "Nb7": [1.51, 9.45, 9.66], "Nb18": [8.06, 8.69, 9.55], "Nb21": [4.63, 11.31, 5.2], "Nb25": [3.4, 6.67, 8.74], "O35": [5.54, 10.4, 3.66], "O36": [6.83, 9.61, 8.32], "O41": [4.15, 2.41, 5.33], "O43": [4.85, 5.35, 9.07], "O44": [2.73, 2.66, 10.42], "O46": [2.25, 6.0, 10.83], "O49": [2.91, 3.07, 7.89], "O52": [2.98, 11.03, 4.71], "O53": [3.86, 11.16, 12.37], "O54": [4.76, 10.05, 9.98], "O56": [3.22, 6.69, 6.54], "O60": [4.26, 11.28, 7.52], "O63": [4.28, 7.26, 10.42], "O74": [9.28, 8.08, 8.1], "O79": [6.48, 0.94, 5.66], "O84": [4.82, 9.36, 6.08], "O88": [3.15, 5.81, 2.21], "O90": [5.04, 7.67, 7.91], "O92": [1.91, 1.44, 1.92], "O99": [2.83, 8.78, 8.52], "Ge105": [4.86, 9.92, 11.72]}}], "notes_on_the_results": {"warnings": ["A later check found that this learned potential's quench tends to leave Nb₂O₅ too open. We haven't tested how that affects the defects."]}}